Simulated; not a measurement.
{"formula": "Sr4Rh2HfO9", "space_group": "P321", "property": "electric field gradients and quadrupole couplings", "method": {"name": "r²SCAN", "program": "dft", "known_error": "In our tests on 74 crystals, 83 quadrupole couplings of various elements lay typically 10% from the measured ones, and within 25% four times in five, though small ones can be far off."}, "notes": ["The gradients are for atoms at rest. Vzz is the tensor's principal value of largest size. A coupling is the size of eQVzz/h, for the isotope's tabulated quadrupole moment Q (Stone, IAEA, INDC(NDS)-0833, 2021). A site's number counts its element's sites in the structure's order.", "Spin–orbit coupling is left out, which can move the gradients at and beside Hf. In our tests it moved some heavy elements' by next to nothing, and Bi's in Bi₂Se₃ by over half.", "The remaining notes are on the crystal's structure and ground state.", "In our tests on compounds of Rh, Ir, Pd, Pt or Au with oxygen or a halogen, the gap in r²SCAN was typically 30 to 50% narrower than HSE06's, which may itself be too wide."], "caution": "Some of these results are doubtful; see the notes after them.", "values": {"sites": {"Sr1": {"Vzz_1e21_V_per_m2": 4.25, "asymmetry": 0.91, "isotope": "87Sr", "quadrupole_coupling_size_MHz": 31.4, "highest_NQR_line_MHz": 4.86}, "Sr2": {"Vzz_1e21_V_per_m2": -4.94, "asymmetry": 0.58, "isotope": "87Sr", "quadrupole_coupling_size_MHz": 36.4, "highest_NQR_line_MHz": 5.9}, "Sr3": {"Vzz_1e21_V_per_m2": 5.53, "asymmetry": 0.76, "isotope": "87Sr", "quadrupole_coupling_size_MHz": 40.8, "highest_NQR_line_MHz": 6.47}, "Rh1": {"Vzz_1e21_V_per_m2": 4.08, "asymmetry": 0.0}, "Rh2": {"Vzz_1e21_V_per_m2": 3.75, "asymmetry": 0.0}, "Rh3": {"Vzz_1e21_V_per_m2": 3.36, "asymmetry": 0.0}, "Hf1": {"Vzz_1e21_V_per_m2": -39.2, "asymmetry": 0.0, "isotope": "177Hf", "quadrupole_coupling_size_MHz": 3194, "highest_NQR_line_MHz": 684}, "Hf2": {"Vzz_1e21_V_per_m2": -40.1, "asymmetry": 0.0, "isotope": "177Hf", "quadrupole_coupling_size_MHz": 3268, "highest_NQR_line_MHz": 700}, "O1": {"Vzz_1e21_V_per_m2": -8.71, "asymmetry": 0.26, "Vzz_axis": "at right angles to c", "isotope": "17O", "quadrupole_coupling_size_MHz": 5.39, "highest_NQR_line_MHz": 1.6}, "O2": {"Vzz_1e21_V_per_m2": 6.48, "asymmetry": 0.18, "Vzz_axis": "towards a neighbouring Rh", "isotope": "17O", "quadrupole_coupling_size_MHz": 4.01, "highest_NQR_line_MHz": 1.19}, "O3": {"Vzz_1e21_V_per_m2": -8.86, "asymmetry": 0.14, "Vzz_axis": "at right angles to c", "isotope": "17O", "quadrupole_coupling_size_MHz": 5.48, "highest_NQR_line_MHz": 1.64}, "O4": {"Vzz_1e21_V_per_m2": 7.39, "asymmetry": 0.19, "Vzz_axis": "towards a neighbouring Rh", "isotope": "17O", "quadrupole_coupling_size_MHz": 4.58, "highest_NQR_line_MHz": 1.36}, "O5": {"Vzz_1e21_V_per_m2": 7.31, "asymmetry": 0.04, "Vzz_axis": "towards a neighbouring Rh", "isotope": "17O", "quadrupole_coupling_size_MHz": 4.52, "highest_NQR_line_MHz": 1.36}}}, "structure": {"cell": {"a": 9.681, "c": 8.161}, "sites": [["Sr", "3e", 0.3694, 0, 0], ["Sr", "3f", 0.3219, 0, 0.5], ["Sr", "6g", 0.0363, 0.7006, 0.7476], ["Rh", "2c", 0, 0, 0.3333], ["Rh", "2d", "1/3", "2/3", 0.5694], ["Rh", "2d", "1/3", "2/3", 0.9029], ["Hf", "1a", 0, 0, 0], ["Hf", "2d", "1/3", "2/3", 0.2389], ["O", "3f", 0.8428, 0, 0.5], ["O", "6g", 0.0036, 0.1646, 0.1717], ["O", "6g", 0.1609, 0.5153, 0.7363], ["O", "6g", 0.179, 0.6836, 0.0641], ["O", "6g", 0.188, 0.6937, 0.4086]], "relaxed_in": "r²SCAN", "starting_structure": "a guess, made by putting other elements into another crystal's structure, and relaxing or resizing it with learned potentials"}, "ground_state": {"method": "r²SCAN", "program": "dft", "energy_above_hull_meV_per_atom": 0, "magnetic_order": "none"}, "notes_on_the_results": {"notes": ["By Löwdin's projections, O1's p orbital along the axis of Vzz holds 1.79 electrons, and the two across it 1.57 each on average; O3's p orbital along the axis of Vzz holds 1.79 electrons, and the two across it 1.58 each on average; O4's p orbital along the axis of Vzz holds 1.53 electrons, and the two across it 1.71 each on average. These counts move charge from anions to cations, so they compare only between sites with like neighbours, and to about 0.03 electron. In our tests such counts followed large changes of a gradient, but not always those of about 10%.", "Where the asymmetry is near 1, Vzz's sign and axis say little."]}, "run_times": {"this_property": ["r²SCAN single point with electric field gradients (48 atoms, 80 k-points): 39 s on 16 vCPUs (Intel Xeon).", "r²SCAN single point (48 atoms, 80 k-points): 44 s on 16 vCPUs (AMD EPYC).", "Together these used 22 vCPU-minutes."]}}